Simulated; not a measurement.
{"material": "amorphous Si₇₆C₂₄ at 2.161 g/cm³", "family": "covalent amorphous films", "design": {"base": "Si", "second": "C", "second_percent": 24, "third": null, "third_percent": 0, "fourth": null, "fourth_percent": 0, "packing": 89}, "nominal_atomic_percent": {"C": 24.0, "Si": 76.0}, "method": "One cell of this glass, which learned potentials quenched from the melt and DFT then relaxed. One cell's values scatter about the glass's. Springs hindered gas molecules from forming while it was hot, and where there is Si they also hinder any O from bonding to C or H. The density is an input. So fast a quench leaves far more dangling bonds than a real film has, and the composition may really crystallise or unmix. VASP then calculated the cells in r²SCAN+rVV10 at one k-point, without spin. A cell counts as relaxed if no force is over 0.15 eV/Å. A learned potential proposes how the ions follow a strain or a field, and directions in which it slides are pinned. That can leave one cell's modulus a fifth too high. The moduli are Voigt's averages, an upper bound. Neighbours are counted within 0.4 Å of the sum of their covalent radii but not across four-membered rings, and their means are over the atoms other than hydrogen. The mean bond length averages each kind of bond's median, and leaves out bonds to hydrogen. The formation energy is from the elements' crystals and molecules, whose runs had their own cutoff and k-meshes, with no correction. The electrons' responses are plain r²SCAN's. The spectrum is of independent electrons on a finer mesh, with the empty bands raised by HSE06's shift. The index is at 633 nm, from ε∞ in a finite field, with that spectrum's dispersion. A defect's absorption can pull a cell's index below √ε∞.", "check_against_measurements": {"summary": "Against measurements on deposited films, at their measured densities, this method's mean error, and its root-mean-square error in a change, were: Young's modulus 15% high and 31% (9 cases, and 4 with no value); index 31% high and 76% (10 cases, and 7 with no value); dielectric constant κ 4% low and 23% (13 cases, and 1 with no value). Over amorphous materials of all sorts, they were 1% high and 2% for 50 bond lengths, and 1% high and 13% for 53 coordination numbers. The index did no better than predicting no change. No formation energy or thermal conductivity was compared.", "properties": {"Young's modulus": {"bar": "missed, with an error in a change of 31%, against a bar of 22% and 143% for predicting no change", "least_change_taken_as_resolved": "37%"}, "dielectric constant κ": {"bar": "missed, with an error in a change of 23%, against a bar of 15% and 40% for predicting no change", "least_change_taken_as_resolved": "27%"}, "mean bond length": {"bar": "missed, with an error in a change of 2.7% among films, against a bar of 2% and 22% for predicting no change", "least_change_taken_as_resolved": "4%"}, "mean coordination number": {"bar": "missed, with an error in a change of 13% (15% among films), against a bar of 10% and 69% for predicting no change", "least_change_taken_as_resolved": "17%"}}, "failed": {"refractive index": "an error in a change of 76%, against a bar of 3.5% and 18% for predicting no change"}}, "atoms_in_the_cell": {"C": 24, "Si": 76}, "density_g_per_cm3": 2.161, "youngs_modulus_gpa": 113.988, "mean_coordination": 3.86, "mean_bond_length_angstrom": 2.191, "formation_energy_ev_per_atom": 0.323, "pressure_gpa": -6.62, "bulk_modulus_gpa": 55.541, "shear_modulus_gpa": 49.22, "hse06_gap_between_levels_at_gamma_ev": 0.473, "failures": ["It gave no response to a field. Its gap in r²SCAN is under 0.25 eV, which is too narrow for a finite field."], "structure_from_the_learned_potential": {"cubic_cell_side_angstrom": 12.302, "positions_angstrom": {"C": [[7.87, 2.442, 9.969], [5.781, 9.394, 9.457], [6.132, 0.029, 10.407], [8.784, 11.163, 2.283], [7.273, 10.161, 12.012], [4.117, 10.402, 11.966], [0.841, 4.781, 6.769], [5.82, 11.399, 2.2], [2.978, 6.704, 8.376], [6.043, 6.647, 8.31], [5.553, 8.32, 1.488], [1.29, 7.752, 10.957], [4.37, 8.846, 6.614], [4.246, 7.386, 11.018], [1.381, 7.592, 5.655], [8.689, 8.151, 1.612], [7.349, 7.068, 11.216], [2.797, 9.697, 9.186], [9.335, 12.076, 10.93], [4.921, 11.687, 7.609], [3.808, 5.964, 5.82], [7.261, 1.013, 0.356], [10.539, 5.794, 2.568], [9.03, 8.893, 4.667]], "Si": [[9.699, 4.418, 5.864], [1.379, 5.989, 11.746], [3.711, 5.578, 11.425], [11.397, 5.498, 7.324], [0.536, 0.441, 9.386], [2.945, 8.762, 5.296], [3.451, 4.961, 9.076], [10.695, 9.276, 5.076], [7.441, 9.78, 8.597], [7.756, 7.471, 7.868], [7.771, 7.806, 5.462], [8.943, 6.99, 10.019], [7.251, 8.397, 0.393], [5.35, 6.666, 2.453], [10.764, 0.156, 11.972], [2.804, 11.042, 10.701], [10.565, 10.992, 1.642], [6.57, 11.204, 6.692], [10.638, 2.58, 0.063], [0.585, 4.314, 4.814], [4.071, 8.564, 0.257], [5.846, 9.305, 5.42], [0.076, 9.075, 10.326], [3.446, 0.019, 6.643], [7.402, 0.642, 5.141], [5.661, 0.666, 3.352], [5.421, 0.995, 11.928], [11.778, 7.085, 2.35], [5.852, 7.542, 10.036], [1.61, 8.022, 0.599], [12.169, 8.067, 6.652], [0.717, 0.044, 5.072], [4.719, 4.329, 6.057], [2.12, 6.219, 6.729], [8.887, 3.617, 10.873], [8.698, 10.403, 10.681], [2.803, 7.894, 9.85], [4.412, 9.928, 8.21], [3.247, 2.374, 6.27], [3.31, 0.464, 3.071], [1.147, 11.857, 7.343], [10.436, 8.652, 1.041], [8.819, 6.284, 2.031], [10.233, 8.667, 10.948], [1.259, 2.549, 9.864], [5.266, 0.746, 8.908], [5.652, 4.732, 8.214], [7.867, 2.828, 6.176], [5.97, 9.635, 2.921], [4.491, 7.096, 7.26], [6.843, 2.669, 8.502], [12.191, 4.15, 11.191], [10.471, 5.068, 9.693], [7.592, 5.395, 12.231], [4.366, 11.75, 1.04], [5.366, 4.851, 0.863], [1.811, 2.1, 4.423], [3.327, 1.192, 10.304], [7.751, 2.248, 1.624], [7.373, 11.52, 1.089], [6.504, 4.031, 4.586], [5.826, 3.037, 2.538], [1.232, 6.566, 4.014], [1.898, 3.556, 7.845], [10.649, 4.345, 3.724], [2.728, 11.141, 4.707], [7.24, 6.11, 3.817], [9.208, 0.202, 3.567], [11.232, 11.331, 3.984], [9.947, 2.383, 2.422], [7.831, 0.85, 10.843], [0.47, 11.264, 11.182], [3.599, 6.818, 4.08], [1.026, 9.657, 8.246], [8.336, 9.425, 3.019], [5.783, 10.564, 10.936]]}}, "structure_relaxed_by_dft": {"cubic_cell_side_angstrom": 12.302, "positions_angstrom": {"C": [[7.836, 2.458, 9.99], [5.787, 9.386, 9.438], [6.151, 0.019, 10.381], [8.791, 11.146, 2.292], [7.285, 10.164, 12.004], [4.139, 10.41, 11.956], [0.814, 4.766, 6.766], [5.831, 11.398, 2.204], [2.949, 6.723, 8.364], [6.031, 6.637, 8.3], [5.569, 8.311, 1.479], [1.295, 7.798, 11.004], [4.354, 8.843, 6.597], [4.237, 7.387, 11.008], [1.336, 7.591, 5.622], [8.691, 8.155, 1.618], [7.354, 7.084, 11.19], [2.798, 9.709, 9.187], [9.372, 12.085, 10.883], [4.934, 11.675, 7.583], [3.791, 5.956, 5.808], [7.268, 1.015, 0.332], [10.519, 5.776, 2.545], [9.015, 8.879, 4.68]], "Si": [[9.8, 4.209, 5.868], [1.334, 6.092, 11.914], [3.647, 5.601, 11.438], [11.367, 5.469, 7.361], [0.607, 0.453, 9.463], [2.926, 8.76, 5.269], [3.432, 4.976, 9.091], [10.639, 9.332, 5.171], [7.465, 9.783, 8.584], [7.75, 7.456, 7.87], [7.752, 7.771, 5.473], [8.963, 7.001, 10.007], [7.258, 8.402, 0.388], [5.337, 6.658, 2.437], [10.775, 0.135, 11.997], [2.808, 11.026, 10.713], [10.58, 10.963, 1.65], [6.577, 11.188, 6.668], [10.635, 2.568, 0.094], [0.572, 4.299, 4.806], [4.069, 8.558, 0.25], [5.842, 9.279, 5.411], [0.074, 9.11, 10.356], [3.451, 0.011, 6.632], [7.399, 0.632, 5.125], [5.671, 0.672, 3.325], [5.43, 0.963, 11.888], [11.84, 6.977, 2.185], [5.834, 7.535, 10.028], [1.63, 8.258, 0.626], [12.183, 8.125, 6.673], [0.698, 0.047, 5.113], [4.714, 4.321, 6.056], [2.098, 6.223, 6.718], [8.871, 3.631, 10.897], [8.713, 10.398, 10.683], [2.793, 7.902, 9.862], [4.41, 9.917, 8.208], [3.236, 2.386, 6.282], [3.311, 0.446, 3.07], [1.166, 11.887, 7.39], [10.449, 8.616, 1.026], [8.796, 6.278, 2.016], [10.24, 8.671, 10.954], [1.234, 2.611, 9.902], [5.296, 0.735, 8.874], [5.611, 4.718, 8.22], [7.837, 2.789, 6.197], [5.955, 9.619, 2.929], [4.475, 7.094, 7.255], [6.811, 2.684, 8.516], [12.187, 4.22, 11.268], [10.458, 5.07, 9.734], [7.567, 5.416, 12.238], [4.376, 11.749, 1.036], [5.348, 4.849, 0.825], [1.792, 2.09, 4.425], [3.365, 1.186, 10.24], [7.843, 2.305, 1.504], [7.382, 11.51, 1.085], [6.521, 4.026, 4.578], [5.927, 3.048, 2.495], [1.201, 6.551, 3.955], [1.883, 3.56, 7.865], [10.611, 4.33, 3.688], [2.691, 11.143, 4.702], [7.228, 6.115, 3.804], [9.231, 0.165, 3.591], [11.244, 11.319, 3.997], [9.975, 2.311, 2.46], [7.856, 0.839, 10.822], [0.505, 11.256, 11.26], [3.572, 6.798, 4.055], [1.02, 9.689, 8.278], [8.323, 9.413, 3.012], [5.801, 10.555, 10.916]]}}, "run_times": ["melt and quenches on learned NEPs in LAMMPS, and an anneal on PET-MAD-S 1.6, 6 runs (100 atoms): 2,053 to 4,016 s each on 4 vCPUs (AMD EPYC, Intel Xeon).", "r²SCAN+rVV10 relaxation in VASP, 6 runs (100 atoms): 324 to 1,252 s each on 16 vCPUs (AMD EPYC, Intel Xeon).", "r²SCAN response to a field in VASP, 2 runs (100 atoms): 2,156 to 3,114 s each on 16 vCPUs (AMD EPYC).", "a step, with no result: 9,570 s on 16 vCPUs (AMD EPYC).", "r²SCAN+rVV10 force constants in VASP, 2 runs (100 atoms): 546 to 787 s each on 16 vCPUs (AMD EPYC).", "r²SCAN+rVV10 elastic constants in VASP, 6 runs (100 atoms): 694 to 1,505 s each on 16 vCPUs (AMD EPYC, Intel Xeon).", "HSE06 levels in VASP, 4 runs (100 atoms): 107 to 153 s each on 16 vCPUs (AMD EPYC).", "r²SCAN optical spectrum in VASP, 4 runs (100 atoms): 352 to 585 s each on 16 vCPUs (AMD EPYC, Intel Xeon).", "r²SCAN response to a field in VASP, with no result, 2 runs: 49 to 107 s each on 16 vCPUs (AMD EPYC, Intel Xeon)."]}